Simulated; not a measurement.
{"formula": "Ti5NiSn2", "space_group": "Pm", "property": "electric field gradients and quadrupole couplings", "method": {"name": "r²SCAN", "program": "our DFT code", "known_error": "In our tests on 74 crystals, none a known magnet or with a U, 83 quadrupole couplings lay typically 10% from the measured ones, but small ones can be far off, and in four salts with nearly degenerate d orbitals Fe's Mössbauer splittings were mostly 1.6 to 3 times too large."}, "notes": ["The gradients are for atoms at rest. Vzz is the tensor's principal value of largest size. A coupling is the size of eQVzz/h, for the isotope's tabulated quadrupole moment Q (Stone, IAEA, INDC(NDS)-0833, 2021). A site's number counts its element's sites in the structure's order.", "Spin–orbit coupling is left out, which can move the gradients at and beside Sn. In our tests it moved some heavy elements' by next to nothing, and Bi's in Bi₂Se₃ by over half.", "The gradient at Ni is less sure than the known error says. In our repeats of gradients over 0.3 × 10²¹ V/m² that passed our other checks, our DFT code's and VASP's sizes differed by over a quarter at 17 of 48 sites of Ni and 12 of 44 of Ir, against 4% of all others.", "The gradients are those of the magnetic state, whose order, uneven filling of the orbitals or slight distortion can give a site a gradient or an asymmetry that the structure's symmetry forbids. Where it makes a site's atoms differ, the largest is given. An NQR line leaves out the hyperfine field of that order, which would split it.", "The remaining notes are on the crystal's structure and ground state.", "r²SCAN can give a metal moments that are too large, or that the real one lacks, and can choose the wrong order."], "caution": "Some of these results are doubtful; see the notes after them.", "values": {"sites": {"Ti1": {"Vzz_1e21_V_per_m2": -3.52, "asymmetry": 0.17, "Vzz_axis": "at 28° to its shortest bond (to Ti)", "isotope": "49Ti", "quadrupole_coupling_size_MHz": 21.0, "highest_NQR_line_MHz": 4.49}, "Ti2": {"Vzz_1e21_V_per_m2": 1.87, "asymmetry": 0.33, "Vzz_axis": "at 60° to its shortest bond (to Ti)", "isotope": "49Ti", "quadrupole_coupling_size_MHz": 11.2, "highest_NQR_line_MHz": 2.37}, "Ti3": {"Vzz_1e21_V_per_m2": 3.8, "asymmetry": 0.67, "Vzz_axis": "towards a neighbouring Sn", "isotope": "49Ti", "quadrupole_coupling_size_MHz": 22.7, "highest_NQR_line_MHz": 4.64}, "Ti4": {"Vzz_1e21_V_per_m2": 1.39, "asymmetry": 0.28, "Vzz_axis": "at 44° to its shortest bond (to Ni)", "isotope": "49Ti", "quadrupole_coupling_size_MHz": 8.32, "highest_NQR_line_MHz": 1.77}, "Ti5": {"Vzz_1e21_V_per_m2": 3.23, "asymmetry": 0.3, "Vzz_axis": "at 90° to its shortest bond (to Ti)", "isotope": "49Ti", "quadrupole_coupling_size_MHz": 19.3, "highest_NQR_line_MHz": 4.09}, "Ni": {"Vzz_1e21_V_per_m2": -1.23, "asymmetry": 1.0, "isotope": "61Ni", "quadrupole_coupling_size_MHz": 4.83, "highest_NQR_line_MHz": 2.79}, "Sn1": {"Vzz_1e21_V_per_m2": -7.03, "asymmetry": 0.44}, "Sn2": {"Vzz_1e21_V_per_m2": 12.3, "asymmetry": 0.33}}}, "structure": {"cell": {"a": 5.672, "b": 4.618, "c": 5.86, "beta": 116.26}, "sites": [["Ti", "1a", 0, 0, 0], ["Ti", "1a", 0.0374, 0, 0.4831], ["Ti", "1a", 0.5182, 0, 0.5109], ["Ti", "1b", 0.2994, 0.5, 0.2313], ["Ti", "1b", 0.3665, 0.5, 0.7166], ["Ni", "1b", 0.8265, 0.5, 0.2117], ["Sn", "1a", 0.5146, 0, 0.0272], ["Sn", "1b", 0.8485, 0.5, 0.6801]], "relaxed_in": "r²SCAN", "starting_structure": "a calculated one from the Open Quantum Materials Database"}, "ground_state": {"method": "r²SCAN", "program": "our DFT code", "energy_above_hull_meV_per_atom": 96, "magnetic_order": "antiferromagnetic"}, "notes_on_the_results": {"notes": ["At Ni, Sn1 and Sn2, a coarser mesh of k-points may change the gradient by up to a quarter, or by 0.04 × 10²¹ V/m² where it is small.", "Where the asymmetry is near 1, Vzz's sign and axis say little.", "The remaining notes are on the crystal's structure and ground state.", "The crystal's relaxation began in space group Amm2 with 8 atoms in the primitive cell, and didn't keep that symmetry.", "Against the structure on which the magnetic orders were first compared, the lowest one's relaxation strains the crystal by up to 4.4% and shifts atoms by up to 0.29 Å."]}, "run_times": {"this_property": ["Our DFT code, r²SCAN single point with electric field gradients, 2 runs (16 atoms, spin-polarised): 2.3 min (336 k-points) and 9.9 min (700 k-points) on 16 vCPUs."]}}